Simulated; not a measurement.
{"series": "on α-cristobalite SiO₂(101) with 4.9 single silanols per nm²: first a precursor of P binds at O–H and loses Cl as HCl; and in this step H₂O replaces the grafted group's Cl with OH, releasing HCl", "what_changes": "the rest of the precursor", "about": "These values are gathered from the members' own records, and the series may have further members that aren't given here. A pair of members is compared in the methods that have both. The methods disagree on it if two put it in opposite orders, each by more than any stated margin, and it's otherwise too close to tell if one is within that margin. Signs are counted likewise. A percentage is null where the mean size is within the margin. Agreement between methods doesn't show that they're right.", "quantities": [{"quantity": "the adsorption energy, in eV", "methods_and_checks": ["Plane-wave PAW DFT on slabs in VASP 6.6.1, with no zero-point terms. A learned potential proposed the structures, r²SCAN+rVV10 converged them, and any other method is a single point on those. This sort of step missed our check against measurements. Against 4 measured apparent activation energies, of silanes with silica's OH and of water with Al–CH₃, with zero-point terms added, r²SCAN+rVV10 was off by 0.27 eV on average (31% of their mean size), and too low in 2. On the same structures the error was 0.26 eV (30%) in HSE06-D3(BJ), 0.28 eV (33%) in rev-vdW-DF2, 0.48 eV (56%) in RPBE. Of 5 differences over 0.3 eV between those cases, r²SCAN+rVV10 had the right sign in 3, and was off by 0.45 eV (55%) on average. One reference was measured in supercritical CO₂, and one is our slope through two measured rates. No barrier of a metal precursor, or on a nitride, was checked. As a rough test of energies, one molecule's ligand exchanges in r²SCAN+rVV10 released this share of a whole cycle's measured heat, which includes the film's condensation: 72% for Al₂O₃. These checks, and any counts of repeated searches, are from calculations in our DFT code, another code. On our DFT code's structures for 81 cases, VASP's barriers and energies differed from that code's by a mean 0.016 eV in r²SCAN+rVV10 (1.4% of their mean size), by 0.009 eV or less in HSE06-D3(BJ) and RPBE (under 1%), and by 0.031 eV in rev-vdW-DF2 (3%). In the 38 quickest of 64 cases that were repeated whole, r²SCAN+rVV10's values differed by a median 0.013 eV (1%). But three of those searches ended with another path or site, and had values up to fourfold, or 1.5 eV, apart. RPBE has no dispersion term, so can put a state that dispersion binds, as it does a large adsorbed molecule, far too high. The methods' agreement is therefore also counted without it. A value “on a cluster” is a hybrid's on the slab, corrected to the named method on a cluster that is cut from it, and so isn't independent of that hybrid's."], "members": [{"member": "PCl₃", "r²SCAN+rVV10": -0.74, "CCSD(T) on a cluster": -0.72, "HSE06-D3(BJ)": -0.71, "rev-vdW-DF2": -0.71, "RPBE": -0.4, "ωB97M-V on a cluster": -0.71}, {"member": "POCl₃", "note": "Its own record lists a doubt.", "r²SCAN+rVV10": -0.77, "CCSD(T) on a cluster": -0.75, "HSE06-D3(BJ)": -0.75, "rev-vdW-DF2": -0.71, "RPBE": -0.38, "ωB97M-V on a cluster": -0.75}], "agreement": {"margin": 0.03, "all methods but CCSD(T) on a cluster and RPBE and ωB97M-V on a cluster": {"on_each_member's_sign": {"agree": 2, "disagree": 0}, "on_each_pair's_order": {"agree": 0, "disagree": 0, "too_close_to_tell": 1}}, "all methods": {"on_each_member's_sign": {"agree": 2, "disagree": 0}, "on_each_pair's_order": {"agree": 0, "disagree": 0, "too_close_to_tell": 1}}, "HSE06-D3(BJ) against r²SCAN+rVV10": {"on_each_member's_sign": {"agree": 2, "disagree": 0}, "on_each_pair's_order": {"agree": 0, "disagree": 0, "too_close_to_tell": 1}, "mean_difference": 0.025, "mean_absolute_difference_as_percent_of_the_mean_size": 3.3, "mean_absolute_difference_in_changes_between_members_as_percent_of_their_mean_size": 33.3}, "rev-vdW-DF2 against r²SCAN+rVV10": {"on_each_member's_sign": {"agree": 2, "disagree": 0}, "on_each_pair's_order": {"agree": 0, "disagree": 0, "too_close_to_tell": 1}, "mean_difference": 0.045, "mean_absolute_difference_as_percent_of_the_mean_size": 6.0, "mean_absolute_difference_in_changes_between_members_as_percent_of_their_mean_size": 100.0}, "CCSD(T) on a cluster against r²SCAN+rVV10": {"on_each_member's_sign": {"agree": 2, "disagree": 0}, "on_each_pair's_order": {"agree": 0, "disagree": 0, "too_close_to_tell": 1}, "mean_difference": 0.02, "mean_absolute_difference_as_percent_of_the_mean_size": 2.6, "mean_absolute_difference_in_changes_between_members_as_percent_of_their_mean_size": 0.0}, "RPBE against r²SCAN+rVV10": {"on_each_member's_sign": {"agree": 2, "disagree": 0}, "on_each_pair's_order": {"agree": 0, "disagree": 0, "too_close_to_tell": 1}, "mean_difference": 0.365, "mean_absolute_difference_as_percent_of_the_mean_size": 48.3, "mean_absolute_difference_in_changes_between_members_as_percent_of_their_mean_size": 166.7}, "ωB97M-V on a cluster against r²SCAN+rVV10": {"on_each_member's_sign": {"agree": 2, "disagree": 0}, "on_each_pair's_order": {"agree": 0, "disagree": 0, "too_close_to_tell": 1}, "mean_difference": 0.025, "mean_absolute_difference_as_percent_of_the_mean_size": 3.3, "mean_absolute_difference_in_changes_between_members_as_percent_of_their_mean_size": 33.3}}}, {"quantity": "the reaction energy, in eV", "methods_and_checks": ["Plane-wave PAW DFT on slabs in VASP 6.6.1, with no zero-point terms. A learned potential proposed the structures, r²SCAN+rVV10 converged them, and any other method is a single point on those. This sort of step missed our check against measurements. Against 4 measured apparent activation energies, of silanes with silica's OH and of water with Al–CH₃, with zero-point terms added, r²SCAN+rVV10 was off by 0.27 eV on average (31% of their mean size), and too low in 2. On the same structures the error was 0.26 eV (30%) in HSE06-D3(BJ), 0.28 eV (33%) in rev-vdW-DF2, 0.48 eV (56%) in RPBE. Of 5 differences over 0.3 eV between those cases, r²SCAN+rVV10 had the right sign in 3, and was off by 0.45 eV (55%) on average. One reference was measured in supercritical CO₂, and one is our slope through two measured rates. No barrier of a metal precursor, or on a nitride, was checked. As a rough test of energies, one molecule's ligand exchanges in r²SCAN+rVV10 released this share of a whole cycle's measured heat, which includes the film's condensation: 72% for Al₂O₃. These checks, and any counts of repeated searches, are from calculations in our DFT code, another code. On our DFT code's structures for 81 cases, VASP's barriers and energies differed from that code's by a mean 0.016 eV in r²SCAN+rVV10 (1.4% of their mean size), by 0.009 eV or less in HSE06-D3(BJ) and RPBE (under 1%), and by 0.031 eV in rev-vdW-DF2 (3%). In the 38 quickest of 64 cases that were repeated whole, r²SCAN+rVV10's values differed by a median 0.013 eV (1%). But three of those searches ended with another path or site, and had values up to fourfold, or 1.5 eV, apart. RPBE has no dispersion term, so can put a state that dispersion binds, as it does a large adsorbed molecule, far too high. The methods' agreement is therefore also counted without it. A value “on a cluster” is a hybrid's on the slab, corrected to the named method on a cluster that is cut from it, and so isn't independent of that hybrid's."], "members": [{"member": "PCl₃", "r²SCAN+rVV10": -0.43, "HSE06-D3(BJ)": -0.38, "rev-vdW-DF2": -0.35, "RPBE": -0.29}, {"member": "POCl₃", "note": "Its own record lists a doubt.", "r²SCAN+rVV10": -0.68, "CCSD(T) on a cluster": -0.67, "HSE06-D3(BJ)": -0.61, "rev-vdW-DF2": -0.57, "RPBE": -0.42, "ωB97M-V on a cluster": -0.67}], "agreement": {"margin": 0.03, "all methods but RPBE and CCSD(T) on a cluster and ωB97M-V on a cluster": {"on_each_member's_sign": {"agree": 2, "disagree": 0}, "on_each_pair's_order": {"agree": 1, "disagree": 0}}, "all methods": {"on_each_member's_sign": {"agree": 2, "disagree": 0}, "on_each_pair's_order": {"agree": 1, "disagree": 0}}, "HSE06-D3(BJ) against r²SCAN+rVV10": {"on_each_member's_sign": {"agree": 2, "disagree": 0}, "on_each_pair's_order": {"agree": 1, "disagree": 0}, "mean_difference": 0.06, "mean_absolute_difference_as_percent_of_the_mean_size": 10.8, "mean_absolute_difference_in_changes_between_members_as_percent_of_their_mean_size": 8.0}, "rev-vdW-DF2 against r²SCAN+rVV10": {"on_each_member's_sign": {"agree": 2, "disagree": 0}, "on_each_pair's_order": {"agree": 1, "disagree": 0}, "mean_difference": 0.095, "mean_absolute_difference_as_percent_of_the_mean_size": 17.1, "mean_absolute_difference_in_changes_between_members_as_percent_of_their_mean_size": 12.0}, "RPBE against r²SCAN+rVV10": {"on_each_member's_sign": {"agree": 2, "disagree": 0}, "on_each_pair's_order": {"agree": 1, "disagree": 0}, "mean_difference": 0.2, "mean_absolute_difference_as_percent_of_the_mean_size": 36.0, "mean_absolute_difference_in_changes_between_members_as_percent_of_their_mean_size": 48.0}}}]}